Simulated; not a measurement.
{"material": "amorphous In₆₄Sn₂₉Ga₇ oxide", "nominal_atomic_percent": {"Ga": 2.65, "In": 24.2, "O": 62.19, "Sn": 10.96}, "how_its_cells_were_made": "The learned potential PET-MAD-S 1.6 cooled 6 melts of about 100 atoms (starting temperature 3500 to 3900 K) at 78 to 260 K/ps, with its pressure corrected to DFT's, to 45% of their starting temperature, and then to 300 K in a few ps. VASP, in r²SCAN+rVV10 without spin, then relaxed each glass's atoms and volume at 0 K. Springs kept the hot anions from pairing. So fast a quench leaves more disorder than a real glass has, and the composition may really crystallise or unmix.", "cell": "Number 5 of 6. One cell's values scatter about the glass's.", "atoms_in_the_cell": {"Ga": 2, "In": 24, "O": 61, "Sn": 11}, "structure": {"method": "A learned potential's quench, last relaxed in r²SCAN+rVV10 by our DFT code.", "cubic_cell_side_angstrom": 10.875, "positions_angstrom": {"Ga": [[2.59, 0.17, 8.1], [10.63, 8.93, 8.95]], "In": [[8.44, 5.36, 1.07], [0.03, 5.47, 9.99], [7.64, 4.25, 8.87], [6.53, 0.37, 3.9], [1.55, 10.69, 1.04], [5.6, 5.21, 3.61], [7.55, 7.72, 9.7], [8.06, 0.63, 8.73], [5.06, 5.17, 10.54], [4.8, 1.97, 9.41], [2.85, 7.7, 7.01], [5.41, 2.36, 6.23], [0.43, 3.4, 3.3], [2.71, 4.55, 8.19], [2.75, 7.98, 10.24], [5.37, 9.81, 8.27], [8.13, 8.73, 6.26], [6.94, 2.09, 1.09], [2.92, 4.49, 5.22], [3.86, 2.64, 2.65], [5.24, 10.0, 0.98], [8.59, 10.04, 0.76], [4.82, 8.35, 4.33], [10.81, 7.6, 1.4]], "O": [[3.3, 9.67, 0.46], [6.1, 8.18, 5.89], [2.81, 1.28, 9.51], [3.29, 9.3, 8.31], [10.25, 9.65, 2.03], [1.02, 3.83, 9.19], [4.09, 6.84, 0.54], [8.01, 0.5, 2.33], [1.64, 7.65, 2.63], [4.68, 0.83, 4.86], [8.95, 9.5, 9.64], [8.41, 3.36, 1.81], [9.18, 4.5, 7.23], [1.96, 4.86, 3.38], [7.18, 2.49, 7.71], [4.7, 3.57, 4.39], [7.91, 7.02, 7.71], [9.89, 6.0, 2.58], [0.38, 1.2, 10.73], [0.12, 10.0, 4.81], [1.16, 7.41, 5.82], [9.41, 7.04, 5.35], [10.81, 6.98, 8.46], [6.94, 8.82, 0.55], [9.89, 9.27, 7.16], [6.9, 5.43, 5.34], [6.21, 3.19, 10.37], [5.57, 9.6, 2.99], [2.66, 1.71, 1.28], [0.84, 10.38, 8.38], [5.39, 1.27, 2.11], [7.16, 10.28, 7.39], [9.64, 1.51, 7.67], [0.55, 3.71, 1.1], [4.55, 0.83, 7.63], [8.18, 10.05, 4.59], [9.45, 6.9, 10.84], [10.04, 1.41, 5.17], [2.13, 10.33, 3.13], [7.05, 5.78, 10.45], [2.71, 6.55, 8.72], [9.28, 4.05, 10.25], [3.57, 3.76, 10.0], [0.78, 8.85, 10.62], [7.19, 2.14, 5.05], [8.46, 1.21, 10.71], [5.57, 7.79, 8.72], [1.27, 4.83, 6.53], [2.22, 2.37, 4.1], [4.1, 6.65, 3.49], [5.7, 4.92, 8.28], [10.56, 1.57, 2.49], [4.39, 4.51, 1.78], [4.12, 6.24, 6.19], [1.85, 0.72, 6.43], [5.87, 0.2, 10.05], [1.46, 6.26, 0.48], [9.68, 4.02, 4.62], [3.64, 3.33, 6.85], [7.24, 5.95, 2.7], [3.12, 9.21, 5.3]], "Sn": [[6.01, 6.47, 7.05], [8.8, 2.74, 6.17], [9.88, 2.44, 0.67], [9.66, 0.12, 3.58], [10.76, 0.13, 6.68], [2.86, 6.04, 1.98], [8.62, 5.68, 4.15], [2.76, 0.52, 4.69], [1.85, 2.67, 10.61], [1.43, 8.65, 4.27], [10.56, 6.07, 6.69]]}}, "density": {"method": "The volume that VASP's r²SCAN+rVV10 gave after the learned potential's quench.", "known_error": "It was 4% from the measured density (root mean square) in 45 oxide glasses and dense films.", "g_per_cm3": 6.68}, "thermal_conductivity": {"method": "Calculated by the harmonic theory of Allen and Feldman, in r²SCAN+rVV10 without spin, by our plane-wave PAW DFT code. That relaxed the cell's atoms again at its volume, to 0.003 eV/Å, and found its force constants by perturbation theory, at 500 eV and Γ. They were interpolated to 4×4×4 wavevectors, with the long-ranged forces of the Born charges. A mode's diffusivity sums its couplings to the others by the heat flux, and we gave that sum's delta function a Gaussian's standard deviation of 1 meV, which is four spacings of the lower half of the modes. The modes have Bose–Einstein statistics, and the structure is frozen at every temperature. Anharmonicity, the long free paths of sound waves, any electrons' heat and a film's interfaces are left out.", "known_error": "It usually reads low, and it failed its check on films. For about 55 bulk oxide glasses at room temperature, it gave a median 0.8 of the measured value, and 0.65 to 1.1 for eight in ten. About a quarter of those were measured as diffusivities, which we multiplied by our own heat capacities. For 19 oxide and nitride films the median was 0.8 too, but that range was 0.5 to 1.6, and it predicted the changes between one laboratory's films no better than assuming none. In–Zn and In–Ga–Zn oxides read 0.45 to 0.75, and no oxide of Hf or Zr could be checked. Other temperatures are nearly unchecked, and the cold values can be much lower still, as Si₃N₄'s was at 100 K.", "at_300_k_w_per_m_k": 0.777, "along_x_y_and_z_at_300_k_w_per_m_k": [0.783, 0.732, 0.816], "by_temperature_w_per_m_k": {"100 K": 0.439, "150 K": 0.572, "200 K": 0.666, "250 K": 0.732, "300 K": 0.777, "400 K": 0.832, "500 K": 0.862, "600 K": 0.879}}, "dielectric_response": {"method": "Perturbation theory in r²SCAN+rVV10 by our DFT code, on a shifted 2×2×2 mesh, with the ions' part from the harmonic modes at Γ. One soft mode can dominate that part in a cell.", "known_error": "These weren't themselves checked against measurements. In 356 oxide cells both constants were a median 2% above those of a method in VASP, whose static constant erred by about 25% against measured oxides. That one was 1.6 to 1.8 times too high for five of nine films with much La or Zr, and only 0.4 to 0.6 of the four highest measured constants, those of Nb₂O₅, SrTa₂O₆, LaLuO₃ and a bismuth borate.", "electronic_dielectric_constant": 4.42, "static_dielectric_constant": 15.2, "mean_born_charges_e": {"Ga": 3.21, "In": 3.28, "O": -2.12, "Sn": 4.0}}, "notes_on_the_results": {"remarks": ["3 of the 6 melts showed Bragg peaks at first, and ended amorphous only when cooled again, faster."]}, "run_times": ["r²SCAN+rVV10 relaxation, perturbation theory with a field and Allen–Feldman sums in our DFT code (98 atoms): 658 s on 16 vCPUs (AMD EPYC)."]}